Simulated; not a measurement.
{"formula": "Sr3Ga10TiO20", "space_group": "C2/m", "property": "orbital make-up of the electronic states", "method": {"name": "r²SCAN, with Löwdin's projections of the states", "program": "our DFT code", "known_error": "In our tests on 61 crystals, our DFT code and VASP agreed within 0.05 eV on a centre and 1 point on a share nine times in ten, but another choice of orbitals often changes a share by 10 to 60% of itself, and typically moves a centre by 0.1 eV, or by 0.3 for an early metal's d and 0.7 for a metal's p."}, "notes": ["Our DFT code projects the states on free atoms' orbitals, made orthogonal by Löwdin's method, and our own script averages over energy, so counts and shares are approximate.", "A shell's centre is the mean energy of the middle 80% of its filled states, over all its element's atoms, and its marks are the means around their 10% and 90% points. Its count includes its share of the bonds, so a formally empty shell has one too.", "What a shell has below the lowest energy that is counted, as in the 2s bands of N, O and F, is left out, so its count can be short.", "Energies are from the valence-band top, and states are counted down to −12 eV, or −17 for Ga 4s. A shell may have gaps between its marks, so its centre is a mean and needn't be a level. Weight in a distant band can pull a mark far out, and the centre too.", "The shares of the highest filled and the lowest empty state are means over any states that are degenerate with them. Those within 0.3 eV can differ, since a flatter band nearby can outweigh that state.", "The rest of the states lies in shells that aren't named, such as most elements' outer s, or in no orbital, as between the atoms. Most metals' empty p shells aren't projected on, so their neighbours' counts and shares take in part of that weight.", "The empty d shell of Sr is projected on for the shares, and not for the counts.", "The d shell of Sr is wide enough to take in part of the neighbours' states, so its weight in the filled states can be too high.", "The remaining notes are on the crystal's structure and ground state.", "In a wide-gap oxide of Ti, V, Nb, Ta, Mo or W, the gap in r²SCAN is typically 0 to 15% below the measured edge of absorption, by our tests."], "structure": {"cell": {"a": 15.501, "b": 11.679, "c": 5.099, "beta": 108.52}, "sites": [["Sr", "2a", 0, 0, 0], ["Sr", "4i", 0.2774, 0, 0.2846], ["Ga", "4h", 0, 0.3653, 0.5], ["Ga", "8j", 0.1399, 0.2829, 0.1663], ["Ga", "8j", 0.1424, 0.1355, 0.6523], ["Ti", "2b", 0, 0.5, 0], ["O", "4i", 0.0936, 0, 0.4957], ["O", "4i", 0.4338, 0, 0.6112], ["O", "8j", 0.0751, 0.3818, 0.8924], ["O", "8j", 0.0798, 0.2521, 0.4225], ["O", "8j", 0.1423, 0.1397, 0.0131], ["O", "8j", 0.2407, 0.3636, 0.3529]], "relaxed_in": "r²SCAN", "starting_structure": "a calculated one from the Materials Project"}, "values": {"filled_shells": {"Ga 4s": {"electrons_per_atom": 0.5, "centre_eV": -5.45, "lower_mark_eV": -7.2, "upper_mark_eV": -3.5}, "Ga 4p": {"electrons_per_atom": 0.8, "centre_eV": -3.2, "lower_mark_eV": -5.0, "upper_mark_eV": -1.6}, "Ti 3d": {"electrons_per_atom": 1.9, "centre_eV": -3.01, "lower_mark_eV": -5.1, "upper_mark_eV": -1.3}, "O 2p": {"electrons_per_atom": 5.0, "centre_eV": -2.06, "lower_mark_eV": -4.8, "upper_mark_eV": -0.5}}, "shares_within_0.3_eV_of_the_valence_band_top_percent": {"O 2p": 96, "Ga 4p": 1, "Sr 4d": 1, "the rest": 2}, "shares_within_0.3_eV_of_the_conduction_band_bottom_percent": {"Ti 3d": 81, "O 2p": 8, "Ga 4s": 7, "Ga 4p": 1, "the rest": 3}, "shares_of_the_highest_filled_state_percent": {"O 2p": 97, "Ga 4p": 1, "the rest": 2}, "shares_of_the_lowest_empty_state_percent": {"Ti 3d": 35, "Ga 4s": 23, "O 2p": 5, "Sr 4d": 1, "Ga 4p": 1, "the rest": 36}}, "ground_state": {"method": "r²SCAN", "program": "our DFT code", "energy_above_hull_meV_per_atom": 15, "magnetic_order": "none"}, "run_times": {"this_property": ["Our DFT code, r²SCAN single point with density of states, 2 runs (34 atoms, 45 k-points, 432-point k-mesh for the density of states): 80 to 93 s each on 16 vCPUs (AMD EPYC).", "Of these, the runs added for the analysis of the shells (methods run: r²SCAN) used 25 vCPU-minutes.", "Of these, the runs added for the analysis of the band edges (methods run: r²SCAN) used 21 vCPU-minutes.", "A calculation may also rest on runs that weren't added for it."]}}